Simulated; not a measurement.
{"formula": "Co(C7H7ON)2(SCN)2", "space_group": "P-1", "property": "a calculation that gave no result", "of": {"calculation": "harmonic phonons", "settings": {"functional": "r2SCAN", "listed": true}}, "method": {"name": "harmonic phonons, for the crystal as relaxed in r²SCAN+rVV10", "program": "dft"}, "notes": ["The remaining notes are on the crystal's structure and ground state.", "Without a U, the gap in r²SCAN+rVV10 of a compound with moments on an open d shell can be several times too narrow.", "r²SCAN+rVV10 can choose the wrong magnetic order, or give one to a crystal that really has none."], "caution": "The crystal's structure or ground state is in some doubt; see the notes after the results.", "structure": {"cell": {"a": 5.568, "b": 8.272, "c": 10.01, "alpha": 79.19, "beta": 85.57, "gamma": 67.53}, "sites": [["Co", "1a", 0, 0, 0], ["C", "2i", 0.0102, 0.5113, 0.7586], ["C", "2i", 0.057, 0.3574, 0.8539], ["C", "2i", 0.1039, 0.1594, 0.4536], ["C", "2i", 0.1845, 0.4402, 0.3373], ["C", "2i", 0.2495, 0.2792, 0.4471], ["C", "2i", 0.2639, 0.7011, 0.2338], ["C", "2i", 0.3241, 0.5494, 0.3308], ["C", "2i", 0.5833, 0.9001, 0.8724], ["O", "2i", 0.4183, 0.2507, 0.5289], ["N", "2i", 0.0753, 0.7492, 0.1418], ["N", "2i", 0.243, 0.0644, 0.1008], ["H", "2i", 0.1065, 0.7675, 0.5447], ["H", "2i", 0.1257, 0.5904, 0.7613], ["H", "2i", 0.1482, 0.0954, 0.3636], ["H", "2i", 0.163, 0.0583, 0.5443], ["H", "2i", 0.207, 0.3172, 0.9294], ["H", "2i", 0.3675, 0.7889, 0.23], ["H", "2i", 0.4791, 0.518, 0.4014], ["S", "2i", 0.3439, 0.8476, 0.8386]], "relaxed_in": "r²SCAN+rVV10", "starting_structure": "a measured one from the Crystallography Open Database"}, "ground_state": {"method": "r²SCAN+rVV10", "program": "dft", "energy_above_hull_meV_per_atom": 253, "magnetic_order": "antiferromagnetic", "kind_of_order_is_decided_in_this_method": false}, "notes_on_the_results": {"notes": ["The script that sets up and analyses its runs stopped with an error, which tells nothing about the crystal or the program.", "The remaining notes are on the crystal's structure and ground state.", "The crystal's relaxation moved far from the starting structure.", "Its volume ends 9% smaller than in the measured structure from which it began. The calculation leaves out thermal and zero-point expansion.", "An atom of Co has a shortest bond of 2.02 Å, against 2.22 in the starting structure.", "With one of its ions in another spin state, the crystal lies about as low, and the real one may be in that state. With one of its ions in another spin state, the crystal lies lower than in the state to which the values belong."]}, "run_times": {"this_calculation": ["r²SCAN+rVV10 single point, 541 runs (spin-polarised): from 47 s (78 atoms, 48 k-points) to 6.6 min (156 atoms, 24 k-points) on 16 vCPUs, summing to 21 h.", "PBEsol+U single point, 2 runs (78 atoms, 12 k-points, spin-polarised): 13 to 15 s each on 16 vCPUs (AMD EPYC).", "PBEsol+U search for the lowest filling of the orbitals (78 atoms, 4 k-points, spin-polarised, light settings): 31 s on 16 vCPUs (AMD EPYC).", "PBEsol+U relaxation, 3 runs (78 atoms, spin-polarised): from 33 s (12 k-points, 2 steps) to 2.1 min (12 k-points, 25 steps) on 16 vCPUs (AMD EPYC), summing to 3.7 min.", "PBEsol+U single point with band energies, 2 runs (78 atoms, 48 k-points, spin-polarised): 72 s (bands at 41 k-points) and 1.9 min (bands at 76 k-points) on 16 vCPUs (AMD EPYC).", "PBEsol+U DFPT permittivity and Born charges with their ground state (78 atoms, 18 k-points, further k-points of its own for the field's response, spin-polarised): 13 min on 16 vCPUs (AMD EPYC).", "Together these used 337 vCPU-hours."]}}